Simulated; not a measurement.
{"formula": "HfTiRh4Zn2", "space_group": "P4/mmm", "property": "optical response and colour of a metal", "method": {"name": "r²SCAN", "program": "dft", "known_error": "In our tests on 21 metals, its reflectance near 633 nm missed the measured one by 4 percentage points in the median, but by 19 to 28 in copper, TiN and AuAl₂, and in an earlier test by 38 in VN."}, "notes": ["The spectrum is that of independent particles, without local fields or spin–orbit coupling. The free electrons' damping isn't calculated, but taken as 0.1 eV. The transitions between bands are smeared by 0.1 eV, and their lifetimes, which would smooth peaks and dips, are left out.", "A reflectance is a flat surface's at normal incidence, and the colour is that of its mirror reflection in daylight. They and ε are means over polarisations. The film is free-standing and has that mean ε, and the sunlight is AM1.5G. The sphere is far smaller than the wavelength, and a value for a range is a mean over photon energy. The dip is the lowest clear local minimum from 390 to 750 nm, and its place is only rough.", "The lowest plasmon is taken as the first energy at which ε₁ rises through zero with an ε₂ under 2, or under 5 if that zero is sharp. The strongest peak of energy loss can lie far higher. Over 8 eV ε₁ often grazes zero, so the plasmon can be many eV wide, and another zero could have counted. Its energy hasn't been tested against measurement."], "values": {"unscreened_plasma_energy_of_free_electrons_eV": 2.59, "polarisation_of_plasmon_and_onset": "none, as they are those of the mean ε", "lowest_plasmon_eV": 14.78, "interband_onset_eV": null, "reflectance_percent": {"450 nm": 51, "550 nm": 39, "633 nm": 54, "650 nm": 55}, "permittivity_at_633_nm": {"ε1": -1.8, "ε2": 18}, "dip_in_reflectance": {"wavelength_nm": 520, "reflectance_percent": 35}, "interband_ε2": {"0.5 eV": 63, "0.75 eV": 57, "1 eV": 44, "1.25 eV": 36, "1.5 eV": 29, "2 eV": 17, "3 eV": 20, "5 eV": 11}, "plasmonic_quality_−ε1/ε2_at_633_nm": 0.1, "colour_CIELAB": {"L*": 71, "a*": 16, "b*": -7, "C*": 18}, "sunlight_absorbed_by_an_opaque_piece_percent": 44, "daylight_through_a_10_nm_film_percent": 35, "width_of_hyperbolic_range_eV": 0.0, "absorption_of_a_small_sphere_in_water_um2_per_um3": {"400 to 700 nm": 12, "700 to 1350 nm": 4.5}, "mean_interband_ε2_from_800_to_2500_nm": 45}, "structure": {"cell": {"a": 4.334, "c": 6.154}, "sites": [["Hf", "1a", 0, 0, 0], ["Ti", "1d", 0.5, 0.5, 0.5], ["Rh", "4i", 0, 0.5, 0.2584], ["Zn", "1b", 0, 0, 0.5], ["Zn", "1c", 0.5, 0.5, 0]], "relaxed_in": "r²SCAN", "starting_structure": "a calculated one from the Open Quantum Materials Database"}, "ground_state": {"method": "r²SCAN", "program": "dft", "energy_above_hull_meV_per_atom": 5, "magnetic_order": "none"}, "notes_on_the_results": {"notes": ["The free electrons' plasma energy is 2.59 eV (2.5 across c and 2.7 along c). The mean ε₁ first rises through zero at 0.29 eV, but with an ε₂ of 92 that is too damped to count as a plasmon. The lowest zero that is sharp, or has little loss, is the plasmon at 14.78 eV.", "Up to 8 eV, the mean ε₂ of the transitions between bands has a local peak of 25 at 3.6 eV. It is already over 1 at 0.3 eV, the lowest energy that is looked at, so no onset is given. A clear window, in which it stays under 1 just above the plasmon, is looked for only where the plasmon lies under 5 eV.", "Between 0.5 and 5 eV, a small sphere of it in water absorbs with its most prominent peak at 2.21 eV, where its cross-section for each volume is 17 μm² per μm³ and ε is 1.2 + 11i for the polarisation that absorbs most. By 5 eV that cross-section has risen further, to 49. The sphere's plasmon needs ε₁ near −3.5 and a small ε₂.", "From 1.38 eV to 1.61 eV, ε₁ is negative for one polarisation and positive for another, and that is the widest of several such stretches. But to count as hyperbolic it has to be larger in size than ε₂ in both, and no such range is 0.05 eV wide. Within that stretch it comes nearest at 1.42 eV, where ε is 1.2 + 31i across c and −1.4 + 34i along c."]}, "run_times": {"this_property": ["r²SCAN single point with independent-particle optics (8 atoms, 490 k-points, 245-point k-mesh for the optics, 133 bands, k·p interpolation between the k-points): 58 s on 4 vCPUs (AMD EPYC)."]}}